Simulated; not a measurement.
{"formula": "Na2Sn(PO4)2", "space_group": "P-3", "property": "Mössbauer parameters", "of": {"nucleus": "119Sn"}, "method": {"name": "r²SCAN", "program": "dft", "known_error": "In our tests its isomer shifts missed 27 measured ones by 0.12 mm/s on average, and its splittings were typically a quarter off, and too large for tin(II)."}, "notes": ["The parameters are for atoms at rest. Velocities are for the γ ray of 23.87 keV. The splitting has the sign of eQVzz, for the excited level's tabulated quadrupole moment Q of −132 mb (Stone, IAEA, INDC(NDS)-0833, 2021).", "The isomer shift is against CaSnO₃ or SnO₂, from the density at the nucleus by a straight line that is fitted to the measured shifts of 27 sites. How well it ranks similar crystals hasn't been tested.", "Spin–orbit coupling is left out, which can move the gradients at and beside Sn. In our tests it moved some heavy elements' by next to nothing, and Bi's in Bi₂Se₃ by over half.", "The remaining notes are on the crystal's structure and ground state.", "The gap in r²SCAN is typically 20 to 30% too narrow, by our tests."], "values": {"sites": {"Sn": {"isomer_shift_mm_per_s": -0.17, "quadrupole_splitting_mm_per_s": 0.15, "Vzz_1e21_V_per_m2": -1.77, "asymmetry": 0, "Vzz_axis": "along c"}}}, "structure": {"cell": {"a": 4.872, "c": 8.428}, "sites": [["Na", "2d", "1/3", "2/3", 0.3518], ["Sn", "1a", 0, 0, 0], ["P", "2d", "1/3", "2/3", 0.7934], ["O", "2d", "1/3", "2/3", 0.6151], ["O", "6g", 0.0446, 0.3567, 0.855]], "relaxed_in": "r²SCAN", "starting_structure": "a guess, made by putting other elements into another crystal's structure, and relaxing or resizing it with learned potentials"}, "ground_state": {"method": "r²SCAN", "program": "dft", "energy_above_hull_meV_per_atom": 0, "magnetic_order": "none"}, "notes_on_the_results": {"notes": ["By Löwdin's projections, Sn's valence shell holds 0.76 s and 1.38 p electrons, of which the p orbital along the axis of Vzz holds 0.47 electrons, and the two across it 0.45 each on average. These counts move charge from anions to cations, so they compare only between sites with like neighbours, and to about 0.03 electron. In our tests an imbalance of under 0.2 electron followed the gradient poorly. In a few test crystals an s electron was worth about +3.6 mm/s of shift, and a p electron −0.4."]}, "run_times": {"this_property": ["r²SCAN single point with electric field gradients (13 atoms, 288 k-points): 24 s on 4 vCPUs (Intel Xeon).", "r²SCAN single point (13 atoms, 288 k-points): 41 s on 4 vCPUs (Intel Xeon).", "Together these used 4.3 vCPU-minutes."]}}